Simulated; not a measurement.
{"formula": "CaRhIrGa2", "space_group": "I-4m2", "property": "Bader charges", "method": {"name": "r²SCAN, with Bader's analysis of the density", "program": "our DFT code", "known_error": "In our tests on over 100 crystals, our DFT code's and VASP's mean charges of an element differed by 0.01 e in the median, and by about 0.3 e at most, in perchlorates, where our DFT code's match a calculation with all the electrons."}, "notes": ["A Bader charge is not an oxidation state: in a salt it's usually smaller, and in an alloy it also counts how the atoms share the space.", "Our own script averages the atoms' charges, and gives any maximum of the density on a bond between two like atoms of a non-metal or metalloid to those atoms.", "Electrons between the atoms, as in an electride, count as an atom's unless the density has a maximum there.", "The values leave out spin–orbit coupling."], "values": {"mean_charges_e": {"Ca": 1.46, "Rh": -0.71, "Ir": -1.14, "Ga": 0.19}, "mean_basin_volumes_Å3": {"Ca": 13.6, "Rh": 20.8, "Ir": 24.2, "Ga": 16.1}}, "structure": {"cell": {"a": 4.283, "c": 9.885}, "sites": [["Ca", "2a", 0, 0, 0], ["Rh", "2c", 0, 0.5, 0.25], ["Ir", "2d", 0, 0.5, 0.75], ["Ga", "4e", 0, 0, 0.3696]], "relaxed_in": "r²SCAN", "starting_structure": "a calculated one from the Alexandria database"}, "ground_state": {"method": "r²SCAN", "program": "our DFT code", "energy_above_hull_meV_per_atom": 0, "magnetic_order": "none"}, "run_times": {"this_property": ["Our DFT code, r²SCAN single point with Bader charges (5 atoms, 972 k-points): 18 s on 4 vCPUs (AMD EPYC)."]}}